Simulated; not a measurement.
{"title": "CH₃* + H* → CH₄(g), at the two atoms of one dimer (Si–CH₃ and Si–H) on otherwise H-covered 3C-SiC(001)-2×1", "sort": "recombinative desorption", "process": "epitaxy on 3C-SiC from the vapour, or its doping, pretreatment or contamination", "equation": "CH₃* + H* → CH₄(g)", "surface": "H-covered 3C-SiC(001)-2×1: rows of dimers, eight to a cell, on the face that ends in Si. Each dangling bond bears H, except at the reacting site. The site is the two atoms of one dimer (Si and Si), of which the first bears CH₃ and the second H. In the equation, * marks a group on the surface.", "series": [{"series": "recombinative desorption, as the crystal changes (reaction: CH₃* + H* → CH₄(g); face: (001)-2×1; cover of the other sites: H; site: the two atoms of one dimer)", "what_changes": "the crystal", "here": "3C-SiC, at the two atoms of one dimer (Si–CH₃ and Si–H)"}, {"series": "recombinative desorption, as the reaction changes (crystal: 3C-SiC; face: (001)-2×1; cover of the other sites: H; site: the two atoms of one dimer)", "what_changes": "the reaction", "here": "CH₃* + H* → CH₄(g), at the two atoms of one dimer (Si–CH₃ and Si–H)"}], "method": {"slab": "The slab has 7 atomic layers, and was built at the bulk's r²SCAN+rVV10 lattice constants. Its lowest two layers are held, as is the underside's ending of H on dimers. The top's reconstruction and cover were chosen, and weren't tested against others. For this record DFT relaxed all but the 48 held atoms of the slab's 147 (Si₆₄C₄₉H₃₄), in a periodic cell of 12.31 by 12.31 Å at 90° (1.52 nm²) that is 25 Å high.", "dft": "Plane-wave PAW DFT in our DFT code, with a cutoff of 510 eV (around which the plane waves fade out), a 2×2 mesh of k-points shifted from Γ by 0.5 and 0.5 of a step, Gaussian smearing of 0.02 eV and a dipole correction. Each gas is one molecule in a box, at the same cutoff. Structures were converged on r²SCAN+rVV10's own forces, to 0.03 eV/Å unless a doubt says otherwise, by our optimiser, in which a learned potential only chooses the next point. Each energy is then a single point with a search for lower electronic states, magnetic ones included. The values in HSE06-D3(BJ), rev-vdW-DF2 and RPBE are such single points on r²SCAN+rVV10's structures, and not those methods' own minima or saddles. RPBE has no dispersion term, so can put a state that dispersion binds, as it does a large adsorbed molecule, far too high.", "search": "Paths were searched with the potential PET-MAD (PET-MAD-S 1.6, learned from r²SCAN without spin), with D3(BJ) added. From 2 choices of reacting atoms it relaxed 95 poses with the bonds half made, tried to climb from 3 of them to saddles, and drove the bonds from 10 other starts, and found 13 paths, repeats included. One of the lowest paths was then tried in DFT. Each saddle has a negative curvature in DFT, and was followed down on both sides. A lower path, or another reaction altogether, may exist.", "zero_point_terms": "They are harmonic, from the vibrations of 13 atoms at and around the reacting bonds, with all the others held. Each is for r²SCAN+rVV10's own states, and needn't suit a method whose value is between others.", "warnings": "The optimiser's points go through the program's interface for dynamics, which can warn of a trajectory's energy whenever the search jumps to an unrelated structure. A real change of electronic state at a given structure shows against its single point, and is then listed as a doubt."}, "known_errors": ["This sort of step missed our check against measurements. Against 6 measured barriers to the desorption of H₂ from Si, Ge and diamond, and of HCl and HBr from Ge, with zero-point terms added and the lowest of our mechanisms for each, r²SCAN+rVV10 was off by 0.33 eV on average (15% of their mean size), and too high in 4. On the same structures the error was 0.34 eV (15%) in HSE06-D3(BJ), 0.43 eV (19%) in rev-vdW-DF2, 0.49 eV (21%) in RPBE. Of 8 differences over 0.3 eV between those cases, r²SCAN+rVV10 had the right sign in 8, and was off by 0.63 eV (39%) on average. Most of the references rest on desorption peaks with an assumed prefactor, and are uncertain by about 15%. The largest misses, on diamond, are each for one mechanism. ", "In 94 random steps of this kind, a second search with two to four times the tries found a path more than 0.1 eV lower, or one with no barrier, in 6, where barriers averaged 1.0 eV. Six slower ones hadn't ended, and neither search can find a mechanism that wasn't among its routes.", "On our structures, mostly of non-metals, VASP's single points repeated 133 of r²SCAN+rVV10's barriers to 0.008 eV on average (1% of their mean size), and 159 reaction energies to 0.012 eV (1%). A finer k-mesh moved such values by under 0.01 eV on average (under 1%), and by 0.17 eV at most.", "Energies are electronic ones, extrapolated to no smearing, with no zero-point, thermal or entropy terms and no spin–orbit coupling. They hold for this slab and coverage, and the slab's size wasn't varied for this case."], "doubts": ["Some of these results are doubtful; see the notes after them."], "reacting_bonds": {"site_and_mechanism": "the two groups join and leave", "bonds_to_form": ["C144–H143"], "bonds_to_break": ["Si11–C144", "Si12–H143"], "pairs_that_the_search_drew_together": ["Si11–H143"]}, "outcome": "One saddle was found on the path.", "values": [{"quantity": "barrier", "definition": "The energy of the saddle less that of the surface before the step. The path itself starts 1.57 eV above the latter, and no barrier between those two was calculated.", "eV": {"r²SCAN+rVV10": 3.57, "HSE06-D3(BJ)": 3.63, "rev-vdW-DF2": 3.38, "RPBE": 3.37}, "agreement": "The slab's 3 methods with dispersion span 0.25 eV, or 7% of r²SCAN+rVV10's value.", "zero_point_term_to_add_eV": {"r²SCAN+rVV10": -0.12}}, {"quantity": "reverse barrier", "definition": "The energy of the saddle less that of the path's end.", "eV": {"r²SCAN+rVV10": 0.92, "HSE06-D3(BJ)": 0.89, "rev-vdW-DF2": 1.02, "RPBE": 1.22}, "agreement": "The slab's 3 methods with dispersion span 0.13 eV, or 14% of r²SCAN+rVV10's value.", "zero_point_term_to_add_eV": {"r²SCAN+rVV10": -0.11}}, {"quantity": "reaction energy", "definition": "The energy of the products apart less that of the surface before the step. It's negative where the step releases energy. The surface after is the lowest of 3 relaxed forms.", "eV": {"r²SCAN+rVV10": 2.83, "HSE06-D3(BJ)": 2.96, "rev-vdW-DF2": 2.52, "RPBE": 2.02}, "agreement": "The slab's 3 methods with dispersion agree on the sign, and span 0.44 eV, or 16% of r²SCAN+rVV10's value. RPBE, without dispersion, has the same sign as r²SCAN+rVV10.", "zero_point_term_to_add_eV": {"r²SCAN+rVV10": -0.06}}, {"quantity": "reaction energy before anything leaves", "definition": "The energy of the path's end less that of the surface before the step.", "eV": {"r²SCAN+rVV10": 2.65, "HSE06-D3(BJ)": 2.73, "rev-vdW-DF2": 2.35, "RPBE": 2.15}, "agreement": "The slab's 3 methods with dispersion agree on the sign, and span 0.38 eV, or 14% of r²SCAN+rVV10's value. RPBE, without dispersion, has the same sign as r²SCAN+rVV10.", "zero_point_term_to_add_eV": {"r²SCAN+rVV10": -0.02}}, {"quantity": "desorption energy of what leaves", "definition": "The energy of the products apart less that of the path's end. It includes the surface's relaxation afterwards, and no barrier to it was searched for.", "eV": {"r²SCAN+rVV10": 0.18, "HSE06-D3(BJ)": 0.23, "rev-vdW-DF2": 0.16, "RPBE": -0.13}, "agreement": "The slab's 3 methods with dispersion agree on the sign, and span 0.07 eV, or 39% of r²SCAN+rVV10's value. RPBE, without dispersion, has the opposite sign to r²SCAN+rVV10.", "zero_point_term_to_add_eV": {"r²SCAN+rVV10": -0.04}}], "rate_constants": {"about": "log₁₀ of rates in s⁻¹ over one saddle at one site, by harmonic transition-state theory. Each takes its method's energies, and r²SCAN+rVV10's quantum vibrations of the atoms that the zero-point terms cover, with those under 50 cm⁻¹ raised to that. The spread is that of the methods with dispersion. It isn't the whole error, since tunnelling, other paths, anharmonic motion and the other atoms' entropy are left out. None is given where a barrier is too low for the theory, or from a molecule that the method binds by under 3kT. They haven't been checked against measurements, and aren't rates of growth or etching.", "tables": [{"of": "From the surface before the step over the saddle.", "rates": [{"celsius": 1100, "log10_per_second": {"r²SCAN+rVV10": 1.2, "HSE06-D3(BJ)": 1.0, "rev-vdW-DF2": 1.9, "RPBE": 1.9}, "spread_in_decades": 0.9}, {"celsius": 1350, "log10_per_second": {"r²SCAN+rVV10": 3.2, "HSE06-D3(BJ)": 3.0, "rev-vdW-DF2": 3.8, "RPBE": 3.8}, "spread_in_decades": 0.8}, {"celsius": 1600, "log10_per_second": {"r²SCAN+rVV10": 4.7, "HSE06-D3(BJ)": 4.5, "rev-vdW-DF2": 5.2, "RPBE": 5.2}, "spread_in_decades": 0.7}]}]}, "notes": ["HSE06-D3(BJ)'s values are less sure, since the program warned of the path's end and the surface after the step (dispersion reference change)."], "states": {"about": "All of these are r²SCAN+rVV10's, unless a key names another method. An atom's number is its place in the cell, and a bonded neighbour is any atom within about 1.3 times the sum of the covalent radii, which at a saddle can be a mere contact. Energies count from the surface before the step, with any arriving gas far away. An imaginary wavenumber is from DFT's curvature along a direction that the optimiser's model gave, so its size is a lower limit. Stiff vibrations are the harmonic ones above 1300 cm⁻¹, of the atoms around the reacting bonds alone. Bader's charges are left out where their basins were doubtful, and on a slab with covalent bonds between like atoms, where their signs can mislead. Löwdin's are on another scale, and are too positive by the electrons that their orbitals miss, as their mean shows. A slab's gap and edges are those of the whole thin slab at its k-points, surface states and underside included, so they aren't the material's own. Those points omit Γ, so they can overstate even the slab's gap, and serve only to compare states. Where a molecule has no bound empty level, its LUMO is a state of its box. The dipole is the whole cell's, and is positive where its positive end is on top.", "in_order": [{"state": "the surface before the step", "is": "a minimum", "energy_eV": 0.0, "lengths_Å": {"C144–H143": 3.76, "Si11–C144": 1.88, "Si12–H143": 1.49, "Si11–H143": 3.32}, "stiff_vibrations_per_cm": [1446, 1459, 2186, 3034, 3110, 3127], "bonded_neighbours_Å": {"Si11": "C144 1.88, C23 1.90, C27 1.90, Si12 2.37", "Si12": "H143 1.49, C24 1.88, C28 1.88, Si11 2.37", "H143": "Si12 1.49", "C144": "H147 1.09, H145 1.09, H146 1.09, Si11 1.88"}, "loewdin_charges_e": {"Si11": 0.82, "Si12": 0.63, "H143": -0.08, "C144": -0.75, "mean of all atoms": 0.04}, "gap_eV": {"r²SCAN+rVV10": 2.49, "HSE06-D3(BJ)": 3.04}, "band_edges_from_the_vacuum_eV": {"r²SCAN+rVV10": {"highest_filled": -5.4, "lowest_empty": -2.91}, "HSE06-D3(BJ)": {"highest_filled": -5.73, "lowest_empty": -2.69}}, "dipole_e_Å": 0.22}, {"state": "the path's start", "is": "a minimum", "energy_eV": 1.57, "lengths_Å": {"C144–H143": 2.42, "Si11–C144": 1.88, "Si12–H143": 1.62, "Si11–H143": 1.61}, "other_bonds_since_the_reactants": "Si11–Si12 parted"}, {"state": "the saddle", "is": "a saddle", "energy_eV": 3.57, "lengths_Å": {"C144–H143": 1.35, "Si11–C144": 2.11, "Si12–H143": 2.04, "Si11–H143": 1.68}, "angles_deg": {"Si11–C144–H143": 53, "Si12–H143–C144": 167}, "imaginary_wavenumber_per_cm": 1133, "stiff_vibrations_per_cm": [1421, 1459, 1514, 2952, 3081, 3150], "bonded_neighbours_Å": {"Si11": "H143 1.68, C23 1.84, C27 1.84, C144 2.11, Si12 2.40", "Si12": "C28 1.95, C24 1.95, Si11 2.40", "H143": "C144 1.35, Si11 1.68", "C144": "H145 1.09, H147 1.09, H146 1.10, H143 1.35, Si11 2.11"}, "loewdin_charges_e": {"Si11": 0.9, "Si12": 0.16, "H143": 0.21, "C144": -0.69, "mean of all atoms": 0.04}, "gap_eV": {"r²SCAN+rVV10": 1.62, "HSE06-D3(BJ)": 2.08}, "dipole_e_Å": 0.3}, {"state": "the path's end", "is": "a minimum", "energy_eV": 2.65, "lengths_Å": {"C144–H143": 1.09, "Si11–C144": 3.27, "Si12–H143": 3.58, "Si11–H143": 3.43}, "stiff_vibrations_per_cm": [1316, 1335, 1544, 1558, 3010, 3109, 3123, 3153], "bonded_neighbours_Å": {"Si11": "C27 1.83, C23 1.83, Si12 2.37", "Si12": "C28 1.99, C24 1.99, Si11 2.37", "H143": "C144 1.09", "C144": "H143 1.09, H147 1.09, H145 1.09, H146 1.09"}, "loewdin_charges_e": {"Si11": 0.81, "Si12": 0.18, "H143": 0.22, "C144": -0.64, "mean of all atoms": 0.04}, "gap_eV": {"r²SCAN+rVV10": 1.19, "HSE06-D3(BJ)": 1.73}, "dipole_e_Å": 0.13}, {"state": "the surface after the step", "is": "a minimum", "bonded_neighbours_Å": {"Si11": "C27 1.83, C23 1.83, Si12 2.37", "Si12": "C28 1.99, C24 1.99, Si11 2.37"}, "loewdin_charges_e": {"Si11": 0.81, "Si12": 0.19, "mean of all atoms": 0.04}, "gap_eV": {"r²SCAN+rVV10": 1.05, "HSE06-D3(BJ)": 1.59}, "band_edges_from_the_vacuum_eV": {"r²SCAN+rVV10": {"highest_filled": -4.86, "lowest_empty": -3.81}, "HSE06-D3(BJ)": {"highest_filled": -5.11, "lowest_empty": -3.52}}, "dipole_e_Å": 0.03}, {"state": "the leaving gas", "is": "a molecule of CH₄", "lengths_Å": {"C144–H143": 1.09}, "bonded_neighbours_Å": {"H143": "C144 1.09", "C144": "H145 1.09, H147 1.09, H146 1.09, H143 1.09"}, "loewdin_charges_e": {"H143": 0.21, "C144": -0.65, "mean of all atoms": 0.04}, "homo_lumo_gap_eV": {"r²SCAN+rVV10": 9.74, "HSE06-D3(BJ)": 10.18}}]}, "structures": {"about": "Positions in Å of the reacting groups and the atoms that hold them, with the vacuum along +z. The slab is periodic in its plane, so two bonded atoms may be printed a cell apart. The minima and saddles are r²SCAN+rVV10's.", "the path's start": "Si11 6.32 6.15 13.83; Si12 9.37 6.16 13.92; C23 6.18 4.62 12.79; C24 9.22 4.62 12.75; C27 6.17 7.69 12.79; C28 9.22 7.69 12.75; H143 7.82 6.17 14.41; C144 5.72 6.13 15.61; H145 5.20 7.05 15.87; H146 5.06 5.29 15.81; H147 6.60 6.04 16.26", "the saddle": "Si11 6.64 6.15 13.62; Si12 9.02 6.16 13.90; C23 6.17 4.59 12.78; C24 9.22 4.59 12.75; C27 6.17 7.72 12.78; C28 9.22 7.72 12.75; H143 7.39 6.15 15.13; C144 6.15 6.15 15.67; H145 6.27 7.08 16.22; H146 5.10 6.07 15.37; H147 6.37 5.28 16.29", "the path's end": "Si11 6.75 6.16 13.53; Si12 9.07 6.16 14.00; C23 6.16 4.60 12.77; C24 9.22 4.60 12.76; C27 6.16 7.71 12.77; C28 9.22 7.71 12.76; H143 7.05 5.94 16.94; C144 5.99 6.07 16.72; H145 5.84 7.05 16.26; H146 5.66 5.27 16.05; H147 5.40 6.01 17.63"}, "notes_on_the_results": {"doubts": ["The path's start lies 1.57 eV above the surface before the step. No path up to it was converged, so a higher saddle may lie there.", "By the path's start, Si11–Si12 parted too. The equation doesn't show that, and the energies include it."]}, "run_times": ["relaxations with the learned potential PET-MAD and D3(BJ) (147 atoms): 44 s on 8 vCPUs (AMD EPYC).", "search for the step's paths with the learned potential PET-MAD and D3(BJ) (147 atoms): 2,233 s on 16 vCPUs (AMD EPYC).", "r²SCAN+rVV10 relaxation in our DFT code, with the learned potential PET-MAD choosing the steps, 4 runs (142 to 147 atoms): 63 to 139 s each on 16 vCPUs (AMD EPYC, Intel Xeon).", "r²SCAN+rVV10 single point in our DFT code, with a search for lower electronic states, 8 runs (142 to 147 atoms): 108 to 653 s each on 16 vCPUs (AMD EPYC, Intel Xeon).", "r²SCAN+rVV10 search for saddles and their ends in our DFT code, with the learned potential PET-MAD choosing the steps (147 atoms): 615 s on 16 vCPUs (AMD EPYC).", "r²SCAN+rVV10 relaxation of a molecule in our DFT code, with the learned potential PET-MAD choosing the steps (5 atoms): 21 s on 8 vCPUs (AMD EPYC).", "r²SCAN+rVV10 single point of a molecule in our DFT code, with a search for lower electronic states (5 atoms): 47 s on 8 vCPUs (AMD EPYC 9755).", "rev-vdW-DF2 single point of a molecule in our DFT code, with a search for lower electronic states (5 atoms): 17 s on 8 vCPUs (AMD EPYC 9755).", "RPBE single point of a molecule in our DFT code, with a search for lower electronic states (5 atoms): 7 s on 8 vCPUs (AMD EPYC 9755).", "HSE06-D3(BJ) single point of a molecule in our DFT code, with a search for lower electronic states (5 atoms): 14 s on 8 vCPUs (AMD EPYC 9755).", "rev-vdW-DF2 single point in our DFT code, with a search for lower electronic states (147 atoms): 295 s on 16 vCPUs (Intel Xeon).", "RPBE single point in our DFT code, with a search for lower electronic states (147 atoms): 53 s on 16 vCPUs (AMD EPYC).", "HSE06-D3(BJ) single point in our DFT code, with a search for lower electronic states (147 atoms): 23 s on one H100.", "rev-vdW-DF2 single points on 3 structures in our DFT code, with a search for lower electronic states (147 atoms): 532 s on 16 vCPUs (Intel Xeon).", "RPBE single points on 3 structures in our DFT code, with a search for lower electronic states (147 atoms): 300 s on 16 vCPUs (Intel Xeon).", "HSE06-D3(BJ) single points on 3 structures in our DFT code, with a search for lower electronic states (147 atoms): 59 s on one H100.", "r²SCAN+rVV10 force constants by finite differences in our DFT code, 4 runs (142 to 147 atoms): 1,227 to 1,803 s each on 16 vCPUs (AMD EPYC, Intel Xeon).", "r²SCAN+rVV10 force constants by finite differences in our DFT code (5 atoms): 77 s on 8 vCPUs (AMD EPYC 9755)."]}